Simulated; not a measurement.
{"formula": "YNpCl6", "space_group": "C2", "property": "one free layer's structure and bands, and the energy to peel it off the crystal", "method": {"name": "r²SCAN+rVV10, with HSE06 for the gap that is marked so", "program": "dft", "known_error": "Layers with moments or a Hubbard U are all but untested against measurement, and in our tests of r²SCAN+rVV10 on others its exfoliation energies lay within the wide scatter of measurements for three crystals and 35% under the one measurement for a fourth, the gaps of 11 monolayers were on average a fifth narrower than tunnelling spectra give on a substrate (which itself narrows them), and the ionisation energies of three dichalcogenides were within 0.15 eV of the usual values on a substrate, so that with the narrow gaps their affinities came out 0.4 to 0.6 eV too large, while wide-gap BN's ionisation energy was 1.5 eV too small. Those tests were all without HSE06."}, "notes": ["Here k is in the reciprocal vectors of the layer's cell.", "The f electrons may fill other orbitals in each run in HSE06 or with spin–orbit coupling, which isn't checked, so those gaps are less sure.", "The layer's other figures leave out spin–orbit coupling.", "The free layer keeps the order of spins that it has within the crystal, and no other was tried.", "The shortest contact between the crystal's layers is Cl–Cl.", "The layer was relaxed with about 14 Å of vacuum between its images, keeping its symmetry, and wasn't tested for distortions or unstable vibrations. Its cell is converged to about 0.3% by its stress, with any steps made between relaxations in fixed cells.", "The space group and the ground state are the bulk crystal's, as are the sizes of the errors in the later notes, though their warnings about the method hold for the layer too.", "The remaining notes are on the crystal's structure and ground state.", "A partly filled 5f shell has several states in r²SCAN, and a calculation can end in one that is up to 0.1 eV per atom above the lowest, with another gap and another ranking of the magnetic orders.", "The ground state's moments on neptunium are the spins alone, without the orbital moments that spin–orbit coupling brings. The real moments on neptunium, and their order, may be quite different, or they may vanish.", "r²SCAN puts the filled 5f levels of neptunium too high and the empty ones too low, so the real gap may be much wider than r²SCAN's, as it was by 1.5 to 2 eV in our tests of three dioxides.", "With spin–orbit coupling a gap in r²SCAN+rVV10 is usually too narrow, so it needn't be nearer the real one than the gap without.", "r²SCAN+rVV10 can choose the wrong magnetic order, or give one to a crystal that really has none."], "caution": "Some of these results are doubtful; see the notes after them.", "values": {"exfoliation_energy_meV_per_Å2": 9.3, "exfoliation_energy_meV_per_atom": 50, "layer_band_gap_eV": 1.89, "layer_gap_is_direct": true, "layer_valence_top_at": "k = (0, 0.5)", "layer_conduction_bottom_at": "k = (0, 0.5)", "layer_band_gap_hse06_eV": 3.69, "layer_band_gap_with_spin_orbit_eV": 1.72, "layer_ionisation_energy_eV": 5.79, "layer_electron_affinity_eV": 3.9, "layer_magnetic_order": "ferromagnetic", "layer_net_moment_μB_per_formula_unit": 4.0, "layer_thickness_between_outermost_nuclei_Å": 3.02, "layer_strain_when_freed_percent": {"least": -0.5, "greatest": 0.6}, "layer_spacing_in_the_crystal_Å": 5.82, "shortest_contact_between_layers_Å": 3.65}, "structure": {"free_layer": {"layer_group_in_its_standard_setting": "c211", "cell": {"a": 6.928, "b": 7.097, "gamma": 119.22}, "columns": ["element", "x", "y", "height_Å", "moment_within_its_sphere_μB"], "atoms": [["Y", 0.0009, 0.0018, 0.0, 0.01], ["Np", 0.3291, 0.6581, 0.0, 3.68], ["Cl", 0.683, 0.7082, -1.51, -0.01], ["Cl", 0.023, 0.3184, -1.493, -0.01], ["Cl", 0.3016, 0.9714, -1.472, -0.01], ["Cl", 0.6698, 0.9714, 1.472, -0.01], ["Cl", 0.2954, 0.3184, 1.493, -0.01], ["Cl", 0.0252, 0.7082, 1.51, -0.01]], "relaxed_in": "r²SCAN+rVV10"}, "bulk_crystal": {"cell": {"a": 6.962, "b": 12.316, "c": 6.273, "beta": 111.9}, "sites": [["Y", "2a", 0, 0, 0], ["Np", "2a", 0, 0.3282, 0], ["Cl", "4c", 0.2222, 0.1583, 0.2589], ["Cl", "4c", 0.2381, 0.9901, 0.7572], ["Cl", "4c", 0.2488, 0.3477, 0.7476]], "relaxed_in": "r²SCAN+rVV10", "starting_structure": "a calculated one from the Open Quantum Materials Database"}}, "ground_state": {"method": "r²SCAN+rVV10", "program": "dft", "energy_above_hull_meV_per_atom": 88, "magnetic_order": "ferromagnetic", "kind_of_order_is_decided_in_this_method": false}, "notes_on_the_results": {"notes": ["Where the edges lie is less sure than the gap, since other valleys may come close.", "In HSE06, by the DFT code, at the same positions and without spin–orbit coupling, the layer's gap is 3.69 eV. The crystal's gap in HSE06 is 3.66 eV.", "In the DFT code's r²SCAN+rVV10, the layer's gap is 1.72 eV with spin–orbit coupling and 1.89 eV without. The run with the coupling was started with the spins along the layer's normal.", "The layer keeps about the crystal's gap, which suggests that its f electrons fill the same orbitals. If they don't, the exfoliation energy may be far off.", "The remaining notes are on the crystal's structure and ground state.", "The magnetic order is undecided, since the lowest states are too close to rank with confidence."]}, "run_times": {"this_property": ["r²SCAN+rVV10 single point, 7 runs (8 atoms, spin-polarised): from 2.1 min (16 k-points, cell with vacuum) to 8.7 min (80 k-points) on 4 vCPUs (Intel Xeon), summing to 44 min.", "r²SCAN+rVV10 single point, 4 runs (8 atoms, 80 k-points, spin-polarised): 3.8 to 6.7 min each on 16 vCPUs (Intel Xeon), summing to 21 min.", "r²SCAN+rVV10 relaxation in a fixed cell, 4 runs (8 atoms, 16 k-points, spin-polarised, cell with vacuum): from 1.8 min (4 steps) to 2.4 min (5 steps) on 16 vCPUs (Intel Xeon), summing to 8.3 min.", "r²SCAN+rVV10 single point with band energies, 5 runs (8 atoms, spin-polarised, cell with vacuum): from 50 s to 86 s (both of those: 16 k-points, bands at 14 k-points) on 16 vCPUs (Intel Xeon), summing to 5.6 min.", "HSE06 single point with band energies, 2 runs (8 atoms, 12 k-points, bands at 1 k-point, spin-polarised, cell with vacuum): 7.6 to 9.2 min each on 32 vCPUs (Intel Xeon).", "HSE06 single point with band energies, 2 runs (8 atoms, 36 k-points, bands at 1 k-point, spin-polarised): 4.5 to 5.9 min each on 16 vCPUs (Intel Xeon).", "PBEsol+U single point, 4 runs (8 atoms, spin-polarised): from 11 s (12 k-points) to 3.2 min (9 k-points, cell with vacuum) on 4 vCPUs (Intel Xeon), summing to 4.9 min.", "PBEsol+U search for the lowest filling of the orbitals, 2 runs (8 atoms, spin-polarised, light settings): 35 s (12 k-points) and 57 s (9 k-points, cell with vacuum) on 4 vCPUs (Intel Xeon).", "r²SCAN+rVV10+SOC single point with band energies, 2 runs (8 atoms, 12 k-points, cell with vacuum): 15 min (bands at 15 k-points) and 36 min (with a search for the band edges over many further k-points) on 16 vCPUs (Intel Xeon).", "Together these used 38 vCPU-hours."]}}